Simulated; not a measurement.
{"material": "amorphous B₄₆Ca₂₃Al₁₉Si₁₂ oxide", "family": "silicate glasses and oxynitrides", "design": {"base": "B", "second": "Ca", "second_percent": 23, "third": "Si", "third_percent": 12, "fourth": "Al", "fourth_percent": 19, "nitrogen": 0}, "nominal_atomic_percent": {"Al": 7.77, "B": 18.81, "Ca": 9.41, "O": 59.1, "Si": 4.91}, "method": "One cell of this glass, which learned potentials quenched from the melt and DFT then relaxed. One cell's values scatter about the glass's. Springs kept the hot anions from pairing. So fast a quench leaves more disorder than a real glass has, and the composition may really crystallise or unmix. VASP then calculated the cells in r²SCAN+rVV10 at one k-point, without spin. A cell counts as relaxed if no force is over 0.15 eV/Å. A learned potential proposes how the ions follow a strain or a field, and directions in which it slides are pinned. That can leave one cell's modulus a fifth too high. The moduli are Voigt's averages, an upper bound. Neighbours are counted within 1.32 times the cation's usual distance to its three nearest anions, and their means are over the cations. The mean bond length averages each kind of bond's median. The formation energy is from the elements' crystals and molecules, whose runs had their own cutoff and k-meshes, with no correction. The electrons' responses are plain r²SCAN's. The spectrum is of independent electrons on a finer mesh, with the empty bands raised by HSE06's shift. Tauc's line is fitted where α is 30,000 to 200,000 per cm, and no gap is given where it ends well below the cells' lowest transitions. The index is at 633 nm, from ε∞ in a finite field, with that spectrum's dispersion.", "check_against_measurements": {"summary": "Against measurements on dense films and bulk glasses of oxides and oxynitrides, this method's mean error, and its root-mean-square error in a change, were: density 1% low and 5% (45 cases); Young's modulus 18% low and 21% (29 cases); index 1% high and 3% (34 cases); dielectric constant κ 3% low and 37% (76 cases); Tauc gap 13% low and 23% (31 cases, and 1 with no value). Over amorphous materials of all sorts, they were 1% high and 2% for 50 bond lengths, and 1% high and 13% for 53 coordination numbers. No formation energy or thermal conductivity was compared.", "properties": {"density": {"bar": "met", "least_change_taken_as_resolved": "12%"}, "Young's modulus": {"bar": "missed, with an error in a change of 21% (23% among films), against a bar of 11% and 64% for predicting no change", "least_change_taken_as_resolved": "26%"}, "refractive index": {"bar": "missed, with an error in a change of 4.1% among films, against a bar of 3.5% and 19% for predicting no change", "least_change_taken_as_resolved": "7%"}, "dielectric constant κ": {"bar": "missed, with an error in a change of 37% (45% among films), against a bar of 15% and 90% for predicting no change", "least_change_taken_as_resolved": "57%"}, "Tauc gap": {"bar": "missed, with an error in a change of 23%, against a bar of 9% and 39% for predicting no change", "least_change_taken_as_resolved": "26%"}, "mean bond length": {"bar": "missed, with an error in a change of 2.7% among films, against a bar of 2% and 22% for predicting no change", "least_change_taken_as_resolved": "4%"}, "mean coordination number": {"bar": "missed, with an error in a change of 13% (15% among films), against a bar of 10% and 69% for predicting no change", "least_change_taken_as_resolved": "17%"}}}, "atoms_in_the_cell": {"Al": 8, "B": 18, "Ca": 9, "O": 58, "Si": 5}, "density_g_per_cm3": 2.512, "youngs_modulus_gpa": 61.968, "mean_coordination": 4.15, "mean_bond_length_angstrom": 1.839, "formation_energy_ev_per_atom": -2.932, "static_dielectric_constant": 6.084, "refractive_index": 1.581, "tauc_gap_ev": 6.863, "bulk_modulus_gpa": 42.542, "shear_modulus_gpa": 24.645, "electronic_dielectric_constant": 2.465, "hse06_gap_between_levels_at_gamma_ev": 5.881, "failures": [], "structure_from_the_learned_potential": {"cubic_cell_side_angstrom": 10.708, "positions_angstrom": {"Al": [[2.306, 10.248, 4.446], [8.181, 4.755, 8.759], [3.583, 7.133, 0.387], [9.49, 3.27, 5.906], [4.823, 4.196, 2.44], [0.637, 8.109, 5.975], [6.881, 0.196, 7.487], [4.771, 9.1, 4.43]], "B": [[7.292, 4.942, 6.14], [4.829, 4.553, 5.313], [6.39, 10.589, 2.853], [4.146, 0.638, 6.37], [5.74, 7.507, 2.406], [5.946, 6.028, 0.822], [4.613, 6.921, 6.325], [9.005, 9.315, 7.057], [6.448, 1.918, 1.969], [2.541, 9.542, 10.168], [0.823, 6.387, 1.018], [1.055, 1.706, 2.897], [9.574, 9.881, 2.465], [9.404, 1.018, 7.01], [6.431, 6.517, 7.442], [3.403, 2.896, 6.697], [9.424, 2.589, 3.265], [9.02, 2.676, 9.487]], "Ca": [[0.823, 4.572, 7.86], [8.61, 5.192, 1.661], [7.73, 10.363, 0.229], [3.647, 10.557, 1.619], [6.521, 1.965, 4.89], [8.196, 7.682, 4.616], [4.35, 4.93, 8.735], [0.04, 10.546, 9.851], [2.891, 6.777, 3.607]], "O": [[6.388, 4.25, 5.451], [1.979, 7.006, 1.316], [3.256, 4.399, 1.686], [9.324, 5.809, 3.747], [2.167, 0.027, 10.629], [8.683, 2.808, 4.446], [1.666, 8.94, 9.222], [9.738, 3.763, 9.039], [9.274, 1.449, 9.837], [5.515, 2.58, 2.705], [0.137, 6.752, 9.106], [8.568, 5.979, 10.019], [0.006, 4.532, 5.678], [2.754, 3.756, 7.495], [9.107, 8.713, 9.891], [0.784, 6.912, 4.69], [9.107, 9.358, 3.499], [9.637, 8.24, 6.506], [1.639, 7.234, 7.156], [7.642, 9.359, 7.124], [4.481, 5.55, 6.329], [1.059, 9.612, 5.351], [9.114, 3.142, 2.114], [9.772, 10.449, 7.45], [6.501, 1.852, 0.622], [5.375, 7.39, 7.415], [4.549, 4.963, 3.988], [10.312, 7.055, 0.915], [5.47, 0.734, 6.667], [0.755, 4.999, 0.872], [10.285, 2.027, 6.845], [3.766, 10.364, 5.509], [9.875, 10.368, 1.344], [7.617, 3.15, 9.442], [2.736, 6.497, 9.487], [4.447, 7.241, 2.037], [5.966, 10.431, 4.13], [1.377, 2.578, 1.87], [5.002, 2.919, 9.292], [1.231, 4.81, 3.374], [5.059, 6.237, 10.54], [4.295, 3.254, 5.683], [4.127, 7.723, 5.391], [6.143, 4.803, 1.407], [5.942, 9.996, 1.738], [2.018, 0.821, 3.272], [6.609, 0.66, 9.155], [3.215, 1.525, 6.81], [8.068, 1.277, 6.732], [6.632, 5.589, 8.39], [6.712, 7.057, 1.475], [7.255, 1.014, 2.676], [3.309, 9.212, 3.393], [6.062, 7.953, 3.642], [10.558, 1.776, 3.527], [7.189, 6.348, 6.261], [3.61, 8.867, 10.667], [8.332, 4.343, 6.858]], "Si": [[1.688, 4.148, 1.931], [0.074, 5.501, 4.354], [9.608, 7.224, 10.115], [6.274, 2.165, 9.735], [1.623, 7.386, 8.74]]}}, "structure_relaxed_by_dft": {"cubic_cell_side_angstrom": 10.674, "positions_angstrom": {"Al": [[2.273, 10.226, 4.371], [8.139, 4.75, 8.728], [3.589, 7.134, 0.369], [9.459, 3.271, 5.896], [4.819, 4.16, 2.441], [0.643, 8.086, 5.924], [6.828, 0.152, 7.507], [4.738, 9.082, 4.416]], "B": [[7.251, 4.938, 6.121], [4.782, 4.527, 5.312], [6.412, 10.538, 2.886], [4.086, 0.619, 6.373], [5.734, 7.487, 2.403], [5.94, 6.013, 0.82], [4.55, 6.91, 6.312], [8.98, 9.254, 7.058], [6.516, 1.927, 2.011], [2.592, 9.56, 10.09], [0.832, 6.373, 0.985], [0.993, 1.694, 2.824], [9.643, 9.799, 2.423], [9.35, 0.999, 7.004], [6.377, 6.51, 7.428], [3.36, 2.874, 6.718], [9.326, 2.576, 3.248], [8.992, 2.672, 9.468]], "Ca": [[0.816, 4.578, 7.866], [8.576, 5.192, 1.656], [7.783, 10.362, 0.272], [3.675, 10.578, 1.575], [6.492, 1.941, 4.935], [8.152, 7.661, 4.607], [4.333, 4.883, 8.752], [0.109, 10.562, 9.77], [2.887, 6.747, 3.573]], "O": [[6.34, 4.23, 5.457], [1.987, 6.993, 1.289], [3.252, 4.325, 1.67], [9.275, 5.769, 3.753], [2.251, 0.107, 10.507], [8.629, 2.81, 4.453], [1.699, 8.941, 9.166], [9.703, 3.765, 9.025], [9.256, 1.446, 9.827], [5.548, 2.565, 2.736], [0.154, 6.764, 9.068], [8.529, 5.996, 9.955], [0.03, 4.503, 5.657], [2.734, 3.748, 7.523], [9.111, 8.729, 9.849], [0.794, 6.878, 4.653], [9.107, 9.244, 3.409], [9.618, 8.184, 6.491], [1.657, 7.237, 7.105], [7.615, 9.294, 7.127], [4.429, 5.535, 6.32], [1.02, 9.588, 5.271], [8.954, 3.116, 2.101], [9.744, 10.397, 7.435], [6.566, 1.85, 0.664], [5.318, 7.385, 7.402], [4.507, 4.931, 3.98], [10.276, 7.032, 0.905], [5.404, 0.677, 6.706], [0.773, 4.986, 0.807], [10.225, 2.018, 6.843], [3.713, 10.365, 5.449], [9.993, 10.335, 1.336], [7.579, 3.135, 9.395], [2.744, 6.493, 9.446], [4.445, 7.208, 2.022], [5.972, 10.382, 4.164], [1.288, 2.564, 1.785], [4.947, 2.874, 9.375], [1.198, 4.777, 3.316], [5.061, 6.236, 10.498], [4.25, 3.221, 5.693], [4.072, 7.716, 5.374], [6.127, 4.781, 1.403], [5.961, 9.963, 1.761], [1.978, 0.824, 3.192], [6.589, 0.639, 9.173], [3.158, 1.506, 6.838], [8.006, 1.242, 6.741], [6.578, 5.553, 8.351], [6.719, 7.033, 1.482], [7.291, 0.991, 2.722], [3.306, 9.203, 3.336], [6.034, 7.919, 3.652], [10.473, 1.77, 3.478], [7.13, 6.345, 6.235], [3.634, 8.864, 10.622], [8.307, 4.353, 6.834]], "Si": [[1.672, 4.116, 1.877], [0.074, 5.469, 4.331], [9.583, 7.228, 10.069], [6.259, 2.145, 9.757], [1.642, 7.387, 8.689]]}}, "run_times": ["melt and quench on the learned potential PET-MAD-S 1.6 (with VASP's single points, to correct its pressure), 6 runs (98 to 103 atoms): 3,271 to 8,444 s each on 4 vCPUs (AMD EPYC, Intel Xeon).", "r²SCAN+rVV10 relaxation in VASP, 6 runs (98 to 103 atoms): 330 to 1,110 s each on 16 vCPUs (AMD EPYC, Intel Xeon).", "r²SCAN response to a field in VASP, 4 runs (98 to 103 atoms): 782 to 1,691 s each on 16 vCPUs (AMD EPYC, Intel Xeon).", "r²SCAN+rVV10 force constants in VASP, 4 runs (98 to 103 atoms): 501 to 675 s each on 16 vCPUs (AMD EPYC, Intel Xeon).", "r²SCAN+rVV10 elastic constants in VASP, 6 runs (98 to 103 atoms): 415 to 1,073 s each on 16 vCPUs (AMD EPYC).", "HSE06 levels in VASP, 4 runs (98 to 103 atoms): 112 to 187 s each on 16 vCPUs (AMD EPYC, Intel Xeon).", "r²SCAN optical spectrum in VASP, 4 runs (98 to 103 atoms): 242 to 564 s each on 16 vCPUs (AMD EPYC)."]}